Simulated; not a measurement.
{"formula": "Y3TiGa12", "space_group": "P4/mmm", "property": "orbital make-up of the electronic states", "method": {"name": "r²SCAN, with Löwdin's projections of the states", "program": "our DFT code", "known_error": "In our tests on 61 crystals, our DFT code and VASP agreed within 0.05 eV on a centre and 1 point on a share nine times in ten, but another choice of orbitals often changes a share by 10 to 60% of itself, and typically moves a centre by 0.1 eV, or by 0.3 for an early metal's d and 0.7 for a metal's p."}, "notes": ["Our DFT code projects the states on free atoms' orbitals, made orthogonal by Löwdin's method, and our own script averages over energy, so counts and shares are approximate.", "A shell's centre is the mean energy of the middle 80% of its filled states, over all its element's atoms, and its marks are the means around their 10% and 90% points. Its count includes its share of the bonds, so a formally empty shell has one too.", "Energies are from the Fermi level, and states are counted down to −17 eV. A shell may have gaps between its marks, so its centre is a mean and needn't be a level. Weight in a distant band can pull a mark far out, and the centre too.", "Densities of states are of both spins, and are converged to about 5%, except beside narrow peaks and in dips. Those at the Fermi level are averaged over about 0.1 eV, so beside a steep edge they take in its tail.", "The rest of the states lies in shells that aren't named, such as most elements' outer s, or in no orbital, as between the atoms. Most metals' empty p shells aren't projected on, so their neighbours' counts and shares take in part of that weight.", "The d shell of Y is wide enough to take in part of the neighbours' states, so its weight in the filled states and at the Fermi level can be too high."], "values": {"filled_shells": {"Y 4d": {"electrons_per_atom": 2.5, "centre_eV": -2.74, "lower_mark_eV": -6.8, "upper_mark_eV": -0.5}, "Ti 3d": {"electrons_per_atom": 3.0, "centre_eV": -1.91, "lower_mark_eV": -5.4, "upper_mark_eV": -0.3}, "Ga 4s": {"electrons_per_atom": 1.1, "centre_eV": -6.22, "lower_mark_eV": -9.6, "upper_mark_eV": -2.1}, "Ga 4p": {"electrons_per_atom": 1.9, "centre_eV": -3.54, "lower_mark_eV": -8.3, "upper_mark_eV": -0.9}}, "states_at_the_fermi_level_per_eV_per_atom": 0.4, "mean_states_per_eV_per_atom_in_ranges_from_the_fermi_level": {"−1.5 to 0 eV": 0.39, "−0.3 to 0 eV": 0.43, "0 to 0.3 eV": 0.35, "0 to 1.5 eV": 0.47}, "shares_at_the_fermi_level_percent": {"Ga 4p": 42, "Y 4d": 19, "Ga 4s": 19, "Ti 3d": 17, "the rest": 3}, "states_at_the_fermi_level_per_eV_per_atom_of_its_element": {"Y 4d": 0.4, "Ti 3d": 1.06, "Ga 4s": 0.099, "Ga 4p": 0.23}}, "structure": {"cell": {"a": 4.177, "c": 16.687}, "sites": [["Y", "1a", 0, 0, 0], ["Y", "2g", 0, 0, 0.2598], ["Ti", "1b", 0, 0, 0.5], ["Ga", "1c", 0.5, 0.5, 0], ["Ga", "1d", 0.5, 0.5, 0.5], ["Ga", "2h", 0.5, 0.5, 0.253], ["Ga", "4i", 0, 0.5, 0.1293], ["Ga", "4i", 0, 0.5, 0.3877]], "relaxed_in": "r²SCAN", "starting_structure": "a calculated one from the Alexandria database"}, "ground_state": {"method": "r²SCAN", "program": "our DFT code", "energy_above_hull_meV_per_atom": 62, "magnetic_order": "none"}, "notes_on_the_results": {"notes": ["Within 1.5 eV of the Fermi level the density of states, per eV and atom and averaged over about 0.1 eV, is highest (0.62) at +0.85 eV. Within 1.5 eV of the Fermi level it is lowest (0.29) at −0.95 eV."]}, "run_times": {"this_property": ["Our DFT code, r²SCAN single point with density of states (16 atoms, 243 k-points, 1,024-point k-mesh for the density of states): 30 s on 16 vCPUs (AMD EPYC)."]}}